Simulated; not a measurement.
{"formula": "Ag2SnSe3", "space_group": "Imm2", "property": "surface energy and work function", "of": {"face": "(1 1 0)", "terminations": ["Ag, with Se at 0.66 Å and Ag at 1.31 Å beneath it as cut", "Se, with Sn at 0.67 Å beneath it as cut"]}, "method": {"name": "r²SCAN+rVV10 on a slab", "program": "dft", "known_error": "In our r²SCAN tests, work functions were 0.2 eV too low on average and up to 0.7 (37 faces of 16 crystals), and five elements' mean surface energies within 21% of measurement; compounds' are untested."}, "notes": ["The surface stress is rough: in our test on one face of a metal, it went from 0.8 to 1.9 N/m with the mesh and the thickness.", "The cut breaks 7.3 Ag–Se (2.61 to 2.63 Å) and 2.4 Sn–Se (2.66 Å) bonds per nm², for the two new faces together.", "The slab's two sides differ, so its energy and stress are their means, and any pair of numbers is in the order of the terminations.", "The slab is bare and stoichiometric. A learned potential (PET-OMat) chose its cut and starting positions, from which r²SCAN+rVV10 relaxed it, with its middle held. A reconstruction may have been missed, and no other thickness was tried.", "The values leave out spin–orbit coupling.", "The remaining notes are on the crystal's structure and ground state.", "r²SCAN+rVV10 puts Cu's and Ag's filled d levels too high, so such a compound's gap is typically 0.6 to 1.1 eV too narrow, and can close."], "caution": "Some of these results are doubtful; see the notes after them.", "structure": {"cell": {"a": 4.216, "b": 12.638, "c": 6.156}, "sites": [["Ag", "4d", 0, 0.3357, 0], ["Sn", "2a", 0, 0, 0.0338], ["Se", "2b", 0, 0.5, 0.2707], ["Se", "4d", 0, 0.1679, 0.2512]], "relaxed_in": "r²SCAN+rVV10", "starting_structure": "a calculated one from the Open Quantum Materials Database", "slab": {"atoms": 24, "thickness_A": 16.0, "surface_cell": {"a": 6.16, "b": 7.34, "gamma": 114.8}}}, "values": {"mean_surface_energy_J_per_m2": 0.43, "work_function_eV": null, "mean_tensile_surface_stress_averaged_over_directions_N_per_m": 0.2, "outer_atoms_move_out_from_slab_middle_A": [{"Ag": -1.27}, {"Se": -0.03}]}, "ground_state": {"method": "r²SCAN+rVV10", "program": "dft", "energy_above_hull_meV_per_atom": 34, "magnetic_order": "none"}, "notes_on_the_results": {"notes": ["The crystal has next to no gap, but the slab has one of 0.58 eV, and its Fermi level is taken at the middle of that. So its levels are unreliable, and aren't given as values.", "Relaxing moves Ag atoms by up to 1.4 Å, so the values are of a face that has rearranged, and may no longer end as it was cut.", "Another cut of this face gives 0.5 J/m², as the mean of its two sides.", "The remaining notes are on the crystal's structure and ground state.", "Another structure of this formula, one built by analogy in space group Cc, lies 16 meV per atom below the crystal."]}, "run_times": {"this_property": ["The learned potential PET-OMat, first guess at the structure, which DFT may not use (6 atoms): 10 s on 4 vCPUs (AMD EPYC).", "The learned potential PET-OMat, screening and relaxations of candidate slabs, 3 runs (at most 112 atoms): from 36 s (1 face) to 3.1 min (14 faces) on 16 vCPUs (AMD EPYC), summing to 4.8 min.", "r²SCAN+rVV10 relaxation in a fixed cell, 5 runs (cell with vacuum): from 49 s (18 atoms, 54 k-points, 5 steps) to 6.5 min (48 atoms, 20 k-points, 11 steps) on 16 vCPUs (AMD EPYC), summing to 17 min.", "r²SCAN+rVV10 single point, 10 runs: from 37 s (6 atoms, 1,287 k-points) to 3.0 min (48 atoms, 40 k-points, cell with vacuum) on 16 vCPUs, summing to 16 min.", "r²SCAN+rVV10 single point with band energies (24 atoms, 72 k-points, bands at 20 k-points, cell with vacuum): 2.7 min on 16 vCPUs (AMD EPYC).", "Together these used 11 vCPU-hours.", "These runs were for 5 cuts of its faces together."]}}